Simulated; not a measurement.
{"formula": "Gd3FeO6", "space_group": "Cmc2_1", "property": "refractive index and optical absorption", "method": {"name": "r²SCAN+U by independent particles, moved to HSE06's gap, without excitons, local fields, phonons or spin–orbit coupling", "program": "dft", "known_error": "We have no test on magnets, and in our tests on 54 other crystals with direct gaps over 1.2 eV, it missed the refractive index measured below the gap by 3% on average."}, "notes": ["In a magnet one shift for all transitions is crude, and those within an ion's own shell, which colour many such crystals, are missing. Its magnetic order, with its orbitals, has less symmetry than the given structure, and so adds to any difference between polarisations. Domains, or warmth, would average that part out. r²SCAN+U misplaces the f levels of Gd, so the transitions from or to them are unreliable.", "The onsets share the error of HSE06's gap. In our tests on 44 magnetic insulators of 3d metals, HSE06 missed the measured gap, mostly an edge of absorption, by 0.7 eV on average, and was usually too wide.", "Coordinates of k are in the reciprocal axes of the conventional cell.", "The remaining notes are on the crystal's structure and ground state.", "In our tests on oxides, the gap in r²SCAN with a U missed measured ones by 0.5 eV on average, and was about as often too wide as too narrow.", "r²SCAN+U can choose the wrong magnetic order, or give one to a crystal that really has none."], "caution": "Some of these results are doubtful; see the notes after them.", "structure": {"cell": {"a": 8.974, "b": 11.26, "c": 5.505}, "sites": [["Gd", "4a", 0, 0.1031, 0], ["Gd", "8b", 0.1927, 0.3943, 0.0451], ["Fe", "4a", 0, 0.3081, 0.5762], ["O", "4a", 0, 0.284, 0.2372], ["O", "4a", 0, 0.4605, 0.7251], ["O", "8b", 0.1571, 0.2372, 0.7536], ["O", "8b", 0.1603, 0.0152, 0.2734]], "relaxed_in": "r²SCAN+U (U = 2.5 eV on Fe)", "starting_structure": "a calculated one from the Materials Project"}, "values": {"refractive_index_at_long_wavelengths": 2.02, "electronic_permittivity": 4.09, "refractive_index_at_589_nm": 2.07, "refractive_index_at_589_nm_by_polarisation": {"along a": 2.05, "along b": 2.05, "along c": 2.09}, "birefringence_at_long_wavelengths": 0.037, "birefringence_at_589_nm": 0.042, "abbe_number": 32, "onset_of_direct_absorption_at_1_per_μm_eV": 4.6, "onset_above_band_gap_eV": 0.26, "onset_of_direct_absorption_at_10_per_μm_eV": 4.8, "direct_absorption_at_589_nm_per_μm": 0, "efficiency_of_an_ideal_solar_cell_0.5_μm_thick_by_direct_absorption_percent": 0.0}, "ground_state": {"method": "r²SCAN+U", "program": "dft", "energy_above_hull_meV_per_atom": 9, "magnetic_order": "ferrimagnetic", "kind_of_order_is_decided_in_this_method": false}, "notes_on_the_results": {"notes": ["Every transition is moved up by 1.18 eV, which makes the least direct gap 4.45 eV, as in HSE06. The band gap in HSE06 is 4.34 eV, and without a phonon or the flip of a spin nothing is absorbed between the two.", "The transition across r²SCAN+U's least direct gap, at a point near k = (0.12, 1, 0), is forbidden or nearly so: its Kane energy 2|p|²/m is under 0.01 eV. The first transition at that point whose mean Kane energy is 1 eV or more lies 2.02 eV higher.", "The polarisations' onsets lie close together: their spread, from where one reaches 1 per μm to where all do, is 0.05 eV.", "The order of its spins splits polarisations that the given structure makes alike, so the spread of the onsets is unsure, and the birefringence may owe something to that order.", "The remaining notes are on the crystal's structure and ground state.", "The magnetic order is undecided, since the lowest states are too close to rank with confidence.", "The gap depends on the order: in r²SCAN+U and on the same k-points, another state, with opposed spins and no net moment, has a gap that is 0.09 eV wider."]}, "run_times": {"this_property": ["HSE06 single point with band energies (20 atoms, 30 k-points, bands at 9 k-points, spin-polarised): 3.2 min on 16 vCPUs (Intel Xeon Platinum 8259CL).", "r²SCAN+U single point with independent-particle optics, 2 runs (20 atoms, 180 k-points, spin-polarised): 2.8 min (1 k-point for the optics, 114 empty bands) and 25 min (142 empty bands) on 16 vCPUs (AMD EPYC).", "Together these used 8.3 vCPU-hours."]}}